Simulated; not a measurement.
{"formula": "CaNi3AgB", "space_group": "P6/mmm", "property": "electric field gradients and quadrupole couplings", "method": {"name": "r²SCAN", "program": "our DFT code", "known_error": "In our tests on 74 crystals, 83 quadrupole couplings of various elements lay typically 10% from the measured ones, and within 25% four times in five, though small ones can be far off."}, "notes": ["The gradients are for atoms at rest. Vzz is the tensor's principal value of largest size. A coupling is the size of eQVzz/h, for the isotope's tabulated quadrupole moment Q (Stone, IAEA, INDC(NDS)-0833, 2021). A site's number counts its element's sites in the structure's order.", "The gradient at Ni is less sure than the known error says. In our repeats of gradients over 0.3 × 10²¹ V/m² that passed our other checks, our DFT code's and VASP's sizes differed by over a quarter at 17 of 48 sites of Ni and 12 of 44 of Ir, against 4% of all others."], "caution": "Some of these results are doubtful; see the notes after them.", "values": {"sites": {"Ca1": {"Vzz_1e21_V_per_m2": 2.17, "asymmetry": 0.0, "isotope": "43Ca", "quadrupole_coupling_size_MHz": 2.14, "highest_NQR_line_MHz": 0.459}, "Ca2": {"Vzz_1e21_V_per_m2": 3.83, "asymmetry": 0.0, "isotope": "43Ca", "quadrupole_coupling_size_MHz": 3.77, "highest_NQR_line_MHz": 0.809}, "Ni": {"Vzz_1e21_V_per_m2": -2.64, "asymmetry": 0.67, "isotope": "61Ni", "quadrupole_coupling_size_MHz": 10.4, "highest_NQR_line_MHz": 5.55}, "Ag": {"Vzz_1e21_V_per_m2": -12.8, "asymmetry": 0.0}, "B": {"Vzz_1e21_V_per_m2": -0.49, "asymmetry": 0.0, "Vzz_axis": "along c", "isotope": "11B", "quadrupole_coupling_size_MHz": 0.477, "highest_NQR_line_MHz": 0.239}}}, "structure": {"cell": {"a": 5.15, "c": 7.077}, "sites": [["Ca", "1a", 0, 0, 0], ["Ca", "1b", 0, 0, 0.5], ["Ni", "6i", 0.5, 0, 0.3134], ["Ag", "2c", "1/3", "2/3", 0], ["B", "2d", "1/3", "2/3", 0.5]], "relaxed_in": "r²SCAN", "starting_structure": "a calculated one, made by putting other elements into a structure from the Materials Project or the Crystallography Open Database and relaxing it with the learned potential PET-OMat"}, "ground_state": {"method": "r²SCAN", "program": "our DFT code", "energy_above_hull_meV_per_atom": 0, "magnetic_order": "none"}, "notes_on_the_results": {"notes": ["By Löwdin's projections, B's p orbital along the axis of Vzz holds 1.02 electrons, and the two across it 0.92 each on average. These counts move charge from anions to cations, so they compare only between sites with like neighbours, and to about 0.03 electron. In our tests an imbalance of under 0.2 electron followed the gradient poorly.", "At Ca1, Ca2, Ni and Ag, a coarser mesh of k-points may change the gradient by up to a quarter, or by 0.04 × 10²¹ V/m² where it is small."]}, "run_times": {"this_property": ["Our DFT code, r²SCAN single point with electric field gradients (12 atoms, 1,323 k-points): 10 s on 16 vCPUs (AMD EPYC).", "Our DFT code, r²SCAN single point with electric field gradients (12 atoms, 700 k-points): 19 s on 4 vCPUs (AMD EPYC).", "Our DFT code, r²SCAN single point (12 atoms, 700 k-points): 25 s on 4 vCPUs (AMD EPYC).", "Together these used 5.6 vCPU-minutes."]}}